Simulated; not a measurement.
{"formula": "Os4Al13", "space_group": "C2/m", "property": "barrier to an atom's migration", "of": {"atom": "Al", "mechanism": "interstitial", "path": "the easiest that leads in all three directions"}, "method": {"name": "r²SCAN in a supercell, on paths from nudged elastic bands in the learned potential PET-MAD", "program": "The DFT code, with UPET 0.3.1 and ASE 3.30 for the paths", "known_error": ""}, "notes": ["The barrier is the least energy, above the lowest form of one isolated interstitial, at which the hops that were found join into one network in three directions. The energy to make the interstitial, its binding to other defects, and zero-point motion are left out.", "The supercell has 51 atoms and repeats every 7.8 Å, with the crystal's lattice held. The interstitial is neutral, since the crystal is a metal.", "The potential's own figures and the hops' lengths come from structures that the learned potential PET-MAD relaxed and DFT didn't. The potential was trained on r²SCAN.", "The search follows a limited number of forms and hops, and can miss a lower path.", "Fixed settings of the search for hops, unless a run says otherwise: BFGS relaxes the defect's forms to 0.015 eV/Å or for 150 steps, whichever comes first. Each hop is first relaxed halfway along, in up to 5 of the roomiest ways past the atoms in between. Only hops that may bear on a barrier, and a few more, get a band, by one of those ways. Another way gets one only if its middle lies below that band's top, so a lower way can be missed. A band starts with 5 to 9 images between its ends, and has springs of 1 eV/Å² and the improved tangent. FIRE moves it to 0.3 eV/Å or for 25 steps, and then, with its top image climbing and looser limits for the others, to 0.04 eV/Å or for 80 steps. A band that passes a resting place is split there. A top image that hasn't settled is then moved on its own, by BFGS. A hop is given up if its ends relax to other places, if over 0.12 eV/Å is left on its top image, or if an atom jumps over 2.2 Å between images. In a larger cell BFGS relaxes each form and saddle to 0.01 eV/Å or for 110 steps, with a saddle kept from moving along its unstable mode, or along its band if none is found. It counts as lost there if its fastest atom's distance to one of its 4 nearest neighbours changes by over 0.3 Å. Any band still running 120 minutes into the search is stopped, and so is any relaxation at 180 minutes.", "Fixed settings of the denser bands in PET-MAD: up to 12 hops that still have no saddle, and may decide the easiest path or the barrier that was asked for, get such bands from two starts, and keep the lower. Those have 7 to 35 images between their ends, whatever number the run has set, and springs of 5 eV/Å². FIRE moves them whole for up to 250 steps, and only then do their top images climb, by BFGS. They are given up 220 minutes into the search, and in this potential the search's other two limits on time are 180 minutes longer than usual.", "Fixed settings of DFT's correction of a hop: it takes up to 10 quasi-Newton steps, which start from the potential's force constants and move no atom over 0.2 Å. They end once the next is predicted to change the energy by under 0.02 eV, or 0.06 after the last that is allowed, and that change is added. A saddle whose first forces reach 0.15 eV/Å (rms) is also tested by a step off it, if any step is left.", "The values leave out spin–orbit coupling."], "caution": "Some of these results are doubtful; see the notes after them.", "structure": {"cell": {"a": 17.587, "b": 4.21, "c": 7.801, "beta": 115.99}, "sites": [["Os", "4i", 0.2054, 0, 0.7079], ["Os", "4i", 0.4906, 0, 0.1947], ["Al", "2a", 0, 0, 0], ["Al", "4i", 0.0869, 0, 0.7957], ["Al", "4i", 0.0885, 0, 0.3655], ["Al", "4i", 0.241, 0, 0.3831], ["Al", "4i", 0.2948, 0, 0.0829], ["Al", "4i", 0.3701, 0, 0.8414], ["Al", "4i", 0.4145, 0, 0.4321]], "relaxed_in": "r²SCAN", "starting_structure": "a calculated one from the Materials Project"}, "values": {"barrier_in_all_three_directions_eV": 1.36, "hops_calculated_in_DFT": [{"between": "two like interstitial sites", "atoms_move_by_Å": [2.92, 2.92], "saddle_above_the_lowest_form_eV": 0.94}, {"between": "two like interstitial sites", "atoms_move_by_Å": [4.15, 1.92], "saddle_above_the_lowest_form_eV": 1.36}], "neighbours_of_the_atom_that_moves_farthest": {"at_the_limiting_saddle": "5 Al at 2.37 to 2.70 Å and 2 Os at 2.50 to 2.55 Å", "nearest_other_atom_there": "Al at 2.95 Å"}, "by_the_learned_potential_alone": {"barrier_in_all_three_directions_without_size_correction_eV": 1.24, "energies_along_the_limiting_hop_without_size_correction_eV": [0.0, 0.2, 0.54, 0.52, 0.58, 0.58, 0.58, 0.58, 0.58, 1.24, 1.05, 0.78, 0.6, 0.25, 0.01], "limiting_hop_bows_by_Å": 1.1}}, "ground_state": {"method": "r²SCAN", "program": "dft", "energy_above_hull_meV_per_atom": 0, "magnetic_order": "none"}, "notes_on_the_results": {"notes": ["As the potential relaxes it in this supercell, without DFT, the interstitial is at (0.68, 0.50, 0.11), with 8 Al at 2.43 to 2.75 Å and 2 Os at 2.69 Å.", "The path also needs 1 other kind of hop, with a lower saddle, which this calculation left to the potential.", "The barrier isn't corrected for the strain between the defect and its periodic copies, which is often worth 0.1 eV. The potential's correction, from a cell of 306 atoms (15.6 Å), wasn't applied, since its energies shift there against each other by up to 0.17 eV, which is more than strain would explain, so the cell's size may matter more than usual. With the larger cell's energies, the potential's own barrier would go from 1.24 to 1.33 eV. No elastic band was run there, and its forms and saddles were only relaxed again, so one of them may have turned into another.", "On the potential's interstitial and saddle, r²SCAN found forces of 0.15 eV/Å (rms). Relaxing them in r²SCAN moved atoms by up to 0.10 Å. That took 2 steps for the interstitial and 1 step for the saddle.", "Of 12 candidate hops, the potential has a finished band for 10. With no correction for the cell's size, it has the limiting hop's top at 1.24 eV. The lowest hops that this calculation left to the potential are one in which 2 atoms move together, by 2.39 and 2.39 Å, with its top at 0.58 eV; one in which 2 atoms move together, by 2.72 and 2.09 Å, at 0.58 eV; one in which 2 atoms move together, by 4.80 and 3.08 Å, at 1.77 eV. Those with no finished band include one in which 2 atoms move, by 5.03 and 3.75 Å, whose roughly relaxed middle lies at 1.96 eV.", "The easiest path, which crosses the crystal along b, takes 0.34 eV, by a calculation that rests partly on structures which only the potential relaxed.", "In the supercell the potential has 0.58 eV for the saddle that limits its own easiest path, and on the same structures, with no atom moved, a second potential, PET-OMat, has 0.30 eV."]}, "run_times": {"this_property": ["The learned potential PET-MAD, relaxations and nudged elastic bands for an interstitial's hops, then single points of the smaller cell in PET-OMat (52 atoms, at least 10 paths, minima and saddles relaxed again with 307 atoms): 2.2 h on 16 vCPUs (Intel Xeon).", "The learned potential PET-MAD, finite-difference Hessian to precondition DFT's steps, 3 runs (52 atoms): 51 to 56 s each on 4 vCPUs (AMD EPYC), summing to 2.7 min.", "r²SCAN single point, 9 runs (52 atoms, 80 k-points): 24 s to 1.9 min each on 16 vCPUs, summing to 6.8 min.", "Together these used 37 vCPU-hours."]}}